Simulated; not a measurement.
{"formula": "Hg2PuF4", "space_group": "C2/m", "property": "relaxed structure and formation energy", "method": {"name": "r²SCAN+U (U = 1 eV on Pu)", "program": "dft", "known_error": "On 18 oxides and halides of Np and Pu in our tests, each left out of the fit of its elements' energies, it missed measured formation enthalpies by 0.04 eV per atom on average, but, partly against estimated enthalpies, it put some halides 0.05 to 0.27 too low."}, "notes": ["A learned potential took the relaxation's first steps, and DFT finished it. No distortion of lower symmetry was looked for, except any that an order of spins or orbitals brings, so the crystal may be unstable against one.", "The values with spin–orbit coupling rest on a further run, with no atom moved and the spins started along c. All the others leave it out.", "The hull is built from a list of measured and predicted phases of these elements, in the same method. Most of those were relaxed by a learned potential and then loosely by DFT, which in a few left the potential's cell as it was.", "The energies of the metals with a U, and of O₂, F₂ and Cl₂, each have a shift that is fitted to measured formation enthalpies.", "The density takes Pu's mass number as 244.", "The states at the Fermi level are averaged over about 0.1 eV.", "A label such as F1 counts that element's sites, in the structure's order.", "The formation energy is relative to solid Hg, Pu's fitted energy and F₂'s fitted energy.", "The moments on plutonium are the spins alone, without the orbital moment, which opposes the spin and is usually as large or larger. The real moments on plutonium, and their order, may be quite different, and in many such metals they vanish.", "Plutonium has no stable isotope, so this crystal is radioactive.", "The formation energy isn't corrected for spin–orbit coupling.", "r²SCAN+U can choose the wrong magnetic order, or give one to a crystal that really has none."], "caution": "Some of these results are doubtful; see the notes after them.", "values": {"formation_energy_eV_per_atom": -2.663, "energy_above_hull_meV_per_atom": 144, "band_gap_eV": 0.0, "states_at_fermi_level_per_eV_per_atom": 0.64, "unenhanced_sommerfeld_coefficient_mJ_per_K2_per_mol_of_atoms": 1.52, "density_g_per_cm3": 7.12, "volume_Å3_per_atom": 24.02, "magnetic_order": "ferromagnetic", "kind_of_order_is_decided_in_this_method": false, "net_moment_μB_per_formula_unit": 4.55, "band_gap_with_spin_orbit_eV": 0.0, "states_at_fermi_level_with_spin_orbit_per_eV_per_atom": 0.65, "dimensions_of_bonding": 3, "is_polar": false, "nearest_neighbours_Å": {"Pu–F": 2.15, "Hg–F": 2.83}, "neighbours": {"Hg": "2 F at 2.83 and 2.88 Å and 3 Hg (2 at 2.87 and 1 at 3.10 Å)", "Pu": "6 F (2 at 2.15 and 4 at 2.26 Å) [PuF₆ octahedron, angles 78 to 102°]", "F1": "2 Pu at 2.26 Å (180° apart)", "F2": "1 Pu at 2.15 Å and 2 Hg at 2.83 and 2.88 Å"}, "lowest_mixture_of_other_formulas": [{"formula": "PuF3", "space_group": "P6_3cm", "share_of_atoms": 0.571, "formation_energy_eV_per_atom": -4.229, "structure_is_by_analogy": true}, {"formula": "HgF", "space_group": "I4/mmm", "share_of_atoms": 0.286, "formation_energy_eV_per_atom": -1.368, "structure_is_from": "the Materials Project"}, {"formula": "Hg", "share_of_atoms": 0.143}], "energy_above_that_mixture_meV_per_atom": 144}, "structure": {"cell": {"a": 7.053, "b": 5.668, "c": 8.419, "beta": 91.98}, "sites": [["Hg", "4i", 0.28, 0, 0.5014], ["Pu", "2a", 0, 0, 0], ["F", "4e", 0.25, 0.25, 0], ["F", "4i", 0.014, 0, 0.7455]], "relaxed_in": "r²SCAN+U (U = 1 eV on Pu)", "before_relaxation": {"source": "a calculated one from the Alexandria database", "space_group": "I4/mmm", "cell": {"a": 4.496, "c": 19.685}, "sites": [["Hg", "4e", 0, 0, 0.2491], ["Pu", "2a", 0, 0, 0], ["F", "4c", 0, 0.5, 0], ["F", "4e", 0, 0, 0.1068]]}}, "notes_on_the_results": {"notes": ["The crystal's relaxation moved far from the starting structure.", "The crystal's relaxation began in space group I4/mmm with 7 atoms in the primitive cell, and didn't keep that symmetry.", "Through its 6 F, Pu shares corners with 4 Pu (Pu–F–Pu 180°). That count leaves out Hg.", "Another structure of this formula, one from Alexandria in space group C2/m too but 15% larger in volume, lies 26 meV per atom above the crystal.", "The magnetic order is undecided, since the lowest states are too close to rank with confidence.", "Occupations of the f shells' natural orbitals, out of 1 for each spin, with U = 1 eV on Pu: Pu, majority 0.99 × 4, 0.56, 0.12, 0.07 and minority 0.09, 0.06, 0.05, 0.03 × 2, 0.02, 0.00. These 5f orbitals are found without spin–orbit coupling, which would mix them, so the real states are combinations of them.", "The electrons with a U may settle in several states, and this is the lowest that a search found in this cell. The orbitals with a U have less symmetry than the starting structure, and the atoms were free to follow. An order of f orbitals can distort a crystal far more here than it really does.", "The crystal comes out as a metal with its U, which suits insulators: a U favours moments, and an order of charges or orbitals that would open a gap can be missed."]}, "run_times": {"relaxation_and_ground_state": ["The learned potential PET-OMat, first guess at the structure, which DFT may not use (7 atoms): 7 s on 4 vCPUs (AMD EPYC).", "r²SCAN+U single point, 15 runs (spin-polarised): from 23 s (7 atoms, 75 k-points) to 3.0 min (14 atoms, 64 k-points, light settings) on 4 vCPUs (Intel Xeon), summing to 21 min.", "r²SCAN+U single point, 11 runs (spin-polarised, light settings): from 12 s (14 atoms, 60 k-points) to 4.9 min (14 atoms, 100 k-points) on 16 vCPUs, summing to 11 min.", "r²SCAN+U search for the lowest filling of the orbitals, 3 runs (7 atoms, spin-polarised, light settings): from 22 s (18 k-points) to 4.0 min (25 k-points) on 4 vCPUs (Intel Xeon), summing to 5.5 min.", "r²SCAN+U relaxation, stopped by an error, 2 runs (7 atoms, spin-polarised): 14 min (224 k-points, 30 steps) and 30 min (243 k-points, 31 steps) on 16 vCPUs (Intel Xeon).", "r²SCAN+U relaxation, 6 runs (spin-polarised): from 80 s (7 atoms, 240 k-points, 6 steps) to 16 min (28 atoms, 144 k-points, 5 steps) on 16 vCPUs, summing to 38 min.", "r²SCAN+U single point with band energies (7 atoms, 576 k-points, bands at 679 k-points, spin-polarised): 2.2 min on 16 vCPUs (Intel Xeon).", "r²SCAN+U single point with density of states (7 atoms, 112 k-points, 896-point k-mesh for the density of states, spin-polarised): 49 s on 16 vCPUs (Intel Xeon).", "r²SCAN+U+SOC single point with density of states (7 atoms, 112 k-points, 896-point k-mesh for the density of states): 4.9 min on 16 vCPUs (Intel Xeon).", "Together these used 29 vCPU-hours."]}}